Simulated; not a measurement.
{"formula": "Y6WO12", "space_group": "R-3", "property": "point defect", "of": {"defect": "Cr on W's site"}, "method": {"name": "DD-RSH-CAM supercell at one k-point, with the atoms held where r²SCAN left them after a search in PBEsol, and corrected for its size", "program": "VASP 6.6.1, with our DFT code for the band gap and the permittivities, and pydefect 0.10.1 for the correction", "known_error": "Only four levels of V to Ni in semiconductors were checked, which were 0.5 eV from measured ones on average and up to 1.2."}, "notes": ["Charges from +4 to −4 were calculated, in a supercell of 76 atoms whose images lie 9.8 Å apart. There, at one mean-value k-point, away from Γ, VASP relaxed 47 defect structures with PBEsol, and then, with r²SCAN, the best at each charge that the defect held. A relaxation stops, often at its first step in the second functional, once it is predicted to gain under 4 meV more in the first or 8 meV in the second, and that gain is counted. One that runs out of steps may have up to 50 meV left. The size correction (after Kumagai and Oba) uses a static permittivity of 17 to 25 by axis.", "An electron that might trap itself beside it wasn't sought. This Cr has no valence electron left to give once the defect's charge is 0, so at +2 the further holes are on the host's atoms, some of which may have formed a new bond. Only the nearest neighbours are listed, so longer bonds may be left out.", "The remaining notes are on the crystal's structure and ground state.", "In a wide-gap oxide of Ti, V, Nb, Ta, Mo or W, the gap in r²SCAN is typically 0 to 15% below the measured edge of absorption, by our tests."], "caution": "Some of these results are doubtful; see the notes after them.", "structure": {"cell": {"a": 9.762, "c": 9.324}, "sites": [["Y", "18f", 0.0419, 0.2545, 0.6439], ["W", "3a", 0, 0, 0], ["O", "18f", 0.0318, 0.2234, 0.4002], ["O", "18f", 0.0374, 0.1824, 0.8878]], "relaxed_in": "r²SCAN", "starting_structure": "a measured one from the Crystallography Open Database"}, "values": {"stable_charges": null, "transition_levels": null}, "ground_state": {"method": "r²SCAN", "program": "our DFT code", "energy_above_hull_meV_per_atom": 0, "magnetic_order": "none"}, "notes_on_the_results": {"notes": ["The defect's levels aren't settled, since at a charge of −4 a run didn't finish or didn't settle. The study goes on without counting those runs of the defect, so none of the numbers below is settled. That leaves no calculated state at a charge of −4, though one there may be stable. It may lie far lower, so any formation energy below may be far too high, and any charge beyond those that were calculated is a guess.", "VASP then ran DD-RSH-CAM on seven of the defect's structures and on the perfect cell, with the atoms held. Those are the states that were stable in r²SCAN or might become so, and the hybrid hasn't tested any other charge. The valence-band top is the perfect cell's highest level, moved by r²SCAN's step from its k-point to the true top, and the gap of 5.8 eV is DD-RSH-CAM's by our DFT code. These values leave out spin–orbit coupling, which narrows the ground state's gap by 0.09 eV. DD-RSH-CAM's share of exact exchange falls from 100% at short range to 24% at long range, which is the inverse of the crystal's electronic permittivity, and is half way between at 0.3 Å. Where a band edge is made of d levels whose shell isn't full, DD-RSH-CAM's gap can be far too wide: by 1 to 3 eV in the monoxides from MnO to NiO (Liu et al., 2020, J. Phys.: Condens. Matter 32, 015502). In our tests it is 0.7 eV too wide in TiO₂, whose shell is empty, and in LiCoO₂, whose cobalt has no moment, it is 6.5 eV where HSE06 gives 4.2.", "As the Fermi level rises through the gap, the defect's charge goes from +3 to +2, then +1, then −2, then −3. (+3/+2) lies 1.09 eV above the valence-band top and 4.70 eV below the conduction-band bottom. (+2/+1) lies 1.57 eV above the valence-band top and 4.22 eV below the conduction-band bottom. (+1/−2) lies 1.77 eV above the valence-band top and 4.02 eV below the conduction-band bottom. It takes more than one electron at once (negative U), and there the charge 0 lies 1.57 eV higher and −1 lies 0.44 eV higher. (−2/−3) lies 2.55 eV above the valence-band top and 3.24 eV below the conduction-band bottom.", "Counting from the valence-band top, the study from r²SCAN's energies, in HSE06's gap of 4.5 eV, has (+3/+2) at 0.58 eV; (+2/0) at 1.17 eV; (0/−1) at 1.64 eV; (−1/−2) at 2.11 eV; (−2/−3) at 2.85 eV. That puts (+3/+2) 3.96 eV, (+2/0) 3.37 eV, (0/−1) 2.90 eV, (−1/−2) 2.43 eV and (−2/−3) 1.69 eV below HSE06's conduction-band bottom.", "At a charge of +1, with one unpaired electron and 79% of the atoms' spin on one Cr and two O, it has 5 O at 1.69 to 1.94 Å, where W had 6 O at 1.94 Å (of which 1 O is now 2.35 Å away), and lies 0.3 Å off the site. At a charge of −2, with two unpaired electrons and 90% of the atoms' spin on one Cr, it has 6 O at 1.94 to 2.02 Å, where W had 6 O at 1.94 Å. At a charge of +2, it has 6 O at 1.68 to 2.12 Å, where W had 6 O at 1.94 Å, and lies 0.4 Å off the site, and one O atom has moved 0.7 Å off its site. At a charge of −3, with three unpaired electrons and 98% of the atoms' spin on one Cr, it has 6 O at 2.06 Å, where W had 6 O at 1.94 Å. At a charge of +3, with one unpaired electron and 77% of the atoms' spin on two O, it has 5 O at 1.65 to 2.00 Å, where W had 6 O at 1.94 Å (of which 1 O is now 2.44 Å away), and lies 0.5 Å off the site, and one O atom has moved 1.2 Å off its site.", "At a charge of +3, DD-RSH-CAM leaves a force of 3.5 eV/Å, net of any in the perfect cell, on an atom, so that state might gain up to some tenths of an eV by relaxing.", "At a charge of −2 and −4 at least one starting structure didn't settle, or rearranged the whole cell, and is left out. Where Cr has a partly filled d or f shell, its levels are less sure, since its structures and spins are r²SCAN's, and a hybrid too can misplace such a shell."]}, "run_times": {"this_property": ["Our DFT code, r²SCAN DFPT permittivity and Born charges with their ground state (19 atoms, 54 k-points, further k-points of its own for the field's response): 11 s on 16 vCPUs (AMD EPYC).", "Our DFT code, RPA@r²SCAN dielectric matrix at one q-point with its ground state (19 atoms, 4 k-points, 1,070 empty bands, 150 eV screening cutoff): 20 s on 16 vCPUs (AMD EPYC).", "Our DFT code, DD-RSH-CAM single point (19 atoms, 3×3×3 k-mesh): 34 s on 16 vCPUs (AMD EPYC).", "Our DFT code, DD-RSH-CAM's screened stand-in single point with band energies (19 atoms, 3×3×3 k-mesh, bands at 4 k-points): 1.9 min on 16 vCPUs (AMD EPYC).", "Our DFT code, r²SCAN single point (19 atoms, 54 k-points): 8 s on 4 vCPUs (Intel Xeon).", "Our DFT code, HSE06 single point with band energies (19 atoms, 3×3×3 k-mesh, bands at 4 k-points): 59 s on 16 vCPUs (AMD EPYC).", "Our DFT code, r²SCAN single point with band energies (19 atoms, 100 k-points, bands at 4 k-points): 12 s on 4 vCPUs (AMD EPYC).", "Our DFT code, r²SCAN DFPT Γ-point phonons, permittivity and Born charges with their ground state (19 atoms, 54 k-points, further k-points of its own for the field's response): 30 s on 16 vCPUs (AMD EPYC).", "pydefect, finite-size charge corrections, 48 runs: 1 to 3 s each on 4 vCPUs, summing to 1.8 min.", "Its runs, timed or not, include those on the perfect crystal, and the semilocal search for the defect's structures."]}}